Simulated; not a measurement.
{"formula": "Zr2Ta3Mo", "space_group": "R-3m", "property": "electric field gradients and quadrupole couplings", "method": {"name": "r²SCAN", "program": "dft", "known_error": "In our tests on 74 crystals, 83 quadrupole couplings of various elements lay typically 10% from the measured ones, and within 25% four times in five, though small ones can be far off."}, "notes": ["The gradients are for atoms at rest. Vzz is the tensor's principal value of largest size. A coupling is the size of eQVzz/h, for the isotope's tabulated quadrupole moment Q (Stone, IAEA, INDC(NDS)-0833, 2021).", "Spin–orbit coupling is left out, which can move the gradients at and beside Ta. In our tests it moved some heavy elements' by next to nothing, and Bi's in Bi₂Se₃ by over half."], "caution": "Some of these results are doubtful; see the notes after them.", "structure": {"cell": {"a": 5.661, "c": 12.779}, "sites": [["Zr", "6c", 0, 0, 0.3745], ["Ta", "9d", 0.5, 0, 0.5], ["Mo", "3a", 0, 0, 0]], "relaxed_in": "r²SCAN", "starting_structure": "a guess, made by putting other elements into another crystal's structure, and relaxing or resizing it with learned potentials"}, "values": {"sites": {"Zr": {"Vzz_1e21_V_per_m2": 2.81, "asymmetry": 0.0, "isotope": "91Zr", "quadrupole_coupling_size_MHz": 12.0, "highest_NQR_line_MHz": 3.59}, "Ta": {"Vzz_1e21_V_per_m2": 10.8, "asymmetry": 0.08, "isotope": "181Ta", "quadrupole_coupling_size_MHz": 828, "highest_NQR_line_MHz": 177}, "Mo": {"Vzz_1e21_V_per_m2": 10.2, "asymmetry": 0.0, "Vzz_axis": "along c", "isotope": "95Mo", "quadrupole_coupling_size_MHz": 5.41, "highest_NQR_line_MHz": 1.62}}}, "ground_state": {"method": "r²SCAN", "program": "dft", "energy_above_hull_meV_per_atom": 45, "magnetic_order": "none"}, "notes_on_the_results": {"notes": ["By Löwdin's projections, Mo's d orbitals hold 5.55 electrons, and dxy + dx²−y² − (dxz + dyz)/2 − dz² is −0.13, with z along the axis of Vzz. These counts move charge from anions to cations, so they compare only between sites with like neighbours, and to about 0.03 electron. A positive imbalance makes Vzz more positive, but uneven p orbitals, which aren't counted, often outweigh it.", "At Zr and Ta, a coarser mesh of k-points may change the gradient by up to a quarter, or by 0.04 × 10²¹ V/m² where it is small."]}, "run_times": {"this_property": ["r²SCAN single point with electric field gradients (6 atoms, 15×15×15 k-mesh): 12 s on 16 vCPUs (AMD EPYC).", "r²SCAN single point with electric field gradients (6 atoms, 12×12×12 k-mesh): 18 s on 4 vCPUs (AMD EPYC).", "r²SCAN single point (6 atoms, 9×9×9 k-mesh): 13 s on 4 vCPUs (AMD EPYC).", "Together these used 5.3 vCPU-minutes."]}}